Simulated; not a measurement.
{"formula": "RuP2", "space_group": "Pnnm", "property": "point defect", "of": {"defect": "As on P's site"}, "method": {"name": "HSE06 supercell at one k-point, with the atoms held where r²SCAN left them after a search in PBEsol, and corrected for its size", "program": "VASP 6.6.1, with our DFT code for the band gap and the permittivities, and pydefect 0.10.1 for the correction", "known_error": "This sort of defect wasn't checked systematically, but donors' levels deeper than 0.1 eV were 0.3 eV from measured ones on average, and anion vacancies' 0.5 eV."}, "notes": ["Charges from +2 to −2 were calculated, in a supercell of 48 atoms whose images lie 9.7 Å apart. There, at one mean-value k-point, away from Γ, VASP relaxed 14 defect structures with PBEsol, and then, with r²SCAN, the best at each charge that the defect held. A relaxation stops, often at its first step in the second functional, once it is predicted to gain under 4 meV more in the first or 8 meV in the second, and that gain is counted. One that runs out of steps may have up to 50 meV left. The size correction (after Kumagai and Oba) uses a static permittivity of 26 to 33 by axis.", "VASP then ran HSE06 on one of the defect's structures and on the perfect cell, with the atoms held. Those are the states that were stable in r²SCAN or might become so, and the hybrid hasn't tested any other charge. The valence-band top is the perfect cell's highest level, moved by r²SCAN's step from its k-point to the true top, and the gap of 1.1 eV is HSE06's by our DFT code.", "An electron that might trap itself beside it wasn't sought. Only the nearest neighbours are listed, so longer bonds may be left out."], "structure": {"cell": {"a": 5.116, "b": 5.902, "c": 2.896}, "sites": [["Ru", "2a", 0, 0, 0], ["P", "4g", 0.1628, 0.3736, 0]], "relaxed_in": "r²SCAN", "starting_structure": "a measured one from the Crystallography Open Database"}, "values": {"host_band_gap_eV": 1.06, "stable_charges": [0], "transition_levels": []}, "ground_state": {"method": "r²SCAN", "program": "our DFT code", "energy_above_hull_meV_per_atom": 0, "magnetic_order": "none"}, "notes_on_the_results": {"notes": ["The defect is neutral at every Fermi level, with no level found in the gap. No positive state was found to be stable in the gap. No negative state was found to be stable in the gap.", "Counting from the valence-band top, the study from r²SCAN's energies, in the same gap, has no level in the gap.", "At a charge of 0, it has 1 P at 2.29 Å and 3 Ru at 2.41 to 2.45 Å, where P had 1 P at 2.24 Å and 3 Ru at 2.37 Å.", "The remaining notes are on the crystal's structure and ground state.", "At its size, the gap in r²SCAN is typically 20 to 40% too narrow, by our tests, and can be under half the real one."]}, "run_times": {"this_property": ["Our DFT code, r²SCAN single point (6 atoms, 108 k-points): 4 s on 4 vCPUs (AMD EPYC).", "Our DFT code, HSE06 single point with band energies (6 atoms, 250 k-points, bands at 5 k-points): 52 s on 16 vCPUs (AMD EPYC).", "Our DFT code, r²SCAN single point with band energies (6 atoms, 250 k-points, bands at 4 k-points): 5 s on 4 vCPUs (AMD EPYC).", "Our DFT code, r²SCAN DFPT Γ-point phonons, permittivity and Born charges with their ground state (6 atoms, 270 k-points, further k-points of its own for the field's response): 18 s on 16 vCPUs (AMD EPYC).", "pydefect, finite-size charge corrections, 15 runs: 2 to 5 s each on 4 vCPUs (Intel Xeon), summing to 49 s.", "Its runs, timed or not, include those on the perfect crystal, and the semilocal search for the defect's structures."]}}